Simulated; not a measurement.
{"formula": "CaWO4", "space_group": "I4_1/a", "property": "point defect", "of": {"defect": "Li on Ca's site"}, "method": {"name": "r²SCAN supercell at one k-point, searched from several starting structures in PBEsol, corrected for its size, and set against HSE06's band edges", "program": "VASP 6.6.1, with our DFT code for the band edges and the permittivity, and pydefect 0.10.1 for the correction", "known_error": "Twenty-four acceptors' levels were 0.26 eV from measured ones on average, and mostly too deep, and localised holes were up to 0.8 eV too deep; formation energies were 0.5 eV off for Schottky and Frenkel pairs, nearly all in halides, and a like calculation of neutral oxygen vacancies was 0.8 eV off."}, "notes": ["Charges from +1 to −1 were calculated, in a supercell of 60 atoms whose images lie 10.0 Å apart. There, at one mean-value k-point, away from Γ, VASP relaxed eight defect structures with PBEsol, and then, with r²SCAN, the best at each charge that the defect held. A relaxation stops, often at its first step in the second functional, once it is predicted to gain under 4 meV more in the first or 8 meV in the second, and that gain is counted. One that runs out of steps may have up to 50 meV left. The size correction (after Kumagai and Oba) uses a static permittivity of 9.3 to 10.9 by axis.", "Only the nearest neighbours are listed, so longer bonds may be left out. In such a compound of W, HSE06's gap may be too wide as well as too narrow, and the levels' depths err with it. The edges' error also passes into the formation energies of charged states, and of those with a shallow or localised carrier.", "The remaining notes are on the crystal's structure and ground state.", "In a wide-gap oxide of Ti, V, Nb, Ta, Mo or W, the gap in r²SCAN is typically 0 to 15% below the measured edge of absorption, by our tests."], "caution": "Some of these results are doubtful; see the notes after them.", "values": {"host_band_gap_eV": 5.68, "stable_charges": [0, -1], "further_charges_may_be_stable": true, "transition_levels": [{"charges": "0/-1", "above_valence_band_eV": 0.91, "below_conduction_band_eV": 4.77, "kind": "hole localised at the defect"}], "formation_energy_with_fermi_level_at_valence_band_top_eV": {"+1": 3.28, "0": 2.57, "-1": 3.48}, "formation_energy_with_fermi_level_in_mid_gap_eV": 0.64, "growth_for_these_energies": {"favours_the_defect": "most", "chemical_potentials_from_elements_at_0_K_eV": {"Li": -3.32, "Ca": -6.9}, "in_equilibrium_with": ["O₂ gas at 1000 K and 1 bar", "solid Li₂W₂O₇ from the Materials Project"]}, "unpaired_electrons": {"0": 1, "-1": 0}, "capture_of_a_carrier": {"charge_before": 0, "captures": "electron", "zero_phonon_line_eV": 4.77, "relaxation_energy_eV": 0.97, "mean_phonon_energy_meV": 65, "huang_rhys_factor": 14.9, "classical_barrier_to_nonradiative_capture_eV": 3.7, "emission_peak_if_radiative_eV": 3.8, "emission_width_at_300_K_eV": 0.64}}, "structure": {"origin_choice": 2, "cell": {"a": 5.243, "c": 11.341}, "sites": [["Ca", "4a", 0, 0.25, 0.125], ["W", "4b", 0, 0.25, 0.625], ["O", "16f", 0.1535, 0.0087, 0.711]], "relaxed_in": "r²SCAN", "starting_structure": "a calculated one from the Materials Project"}, "ground_state": {"method": "r²SCAN", "program": "our DFT code", "energy_above_hull_meV_per_atom": 0, "magnetic_order": "none"}, "notes_on_the_results": {"notes": ["Aligned by the mean electrostatic potential, HSE06's valence-band top lies 0.70 eV below r²SCAN's, and its conduction-band bottom 0.45 eV above r²SCAN's, whose gap is 4.53 eV with the supercell's settings. These values leave out spin–orbit coupling, which narrows the ground state's gap by 0.04 eV. Unless it is said below, a deep level stays put while those edges move, so its depth changes by that edge's shift.", "At the level (0/−1) the hole is localised on a pair of O that were 2.85 Å apart. Its energy is taken from the orbital that it empties, in the distorted cell with that orbital filled, since r²SCAN would spread it out, and moves with the valence-band top from r²SCAN to HSE06. It isn't known whether the defect can turn positive, since no starting structure put a second hole into the first one's distortion.", "At a charge of −1, it has 5 O at 2.08 to 2.61 Å, where Ca had 8 O at 2.44 to 2.47 Å, and lies 0.4 Å off the site. At a charge of 0 the defect has the localised hole. It is shared by two O, which close from 2.85 to 2.43 Å and hold 45% and 31% of its orbital.", "At a charge of +1 it or the atoms near it can rearrange, but the best such structure that was found misses being stable by 0.71 eV where it comes nearest: it has 5 O at 2.00 to 2.29 Å, where Ca had 8 O at 2.44 to 2.47 Å, and lies 0.6 Å off the site, and 2 O atoms have moved 1.3 to 1.7 Å off their sites.", "At a charge of 0 the defect can capture an electron from the conduction-band bottom, which frees 4.77 eV. The atoms then move, by 3.2 amu^½ Å in mass-weighted distance, and give 0.97 eV to phonons, so the emission peaks at 3.80 eV. Of that relaxation, 0.33 eV is the correction for the cell's size, mostly for the ions' polarisation beyond it. The motion and its forces are only those within the cell. By the forces that set off that motion, the phonons' mean energy is 65 meV, and so the Huang–Rhys factor is 15. That makes the band 0.59 eV wide at half its height in the cold, and 0.64 eV at 300 K. The two states' parabolas cross 3.7 eV up, which is the classical barrier to capture without light. Any error in HSE06's gap passes into these energies. Stiff modes rule the phonons' mean energy, so the Huang–Rhys factor is a lower bound. The electron is taken from its band's edge, though by this method it first traps itself in this crystal, by 0.81 eV, which would lower the zero-phonon line by as much. In our tests in GaN, this method's emission peaks were 0.15 to 0.9 eV too low.", "By this method a hole also traps itself in the perfect crystal, by 0.46 eV, so no more than the rest of its depth binds it to the defect.", "O₂ is taken as no richer than at 1000 K and 1 bar, and all else is at 0 K. With the Fermi level less than 2.20 eV below the conduction-band bottom its energy is below zero, so it would form until it had pushed the Fermi level back.", "The remaining notes are on the crystal's structure and ground state.", "The crystal's relaxation began in space group C2/c with 12 atoms in the primitive cell, and ended within 0.03 Å of the higher symmetry of space group I4_1/a.", "An estimate puts this formula's other structure higher. It rests on a stored DFT result in our DFT code's r²SCAN+rVV10, shifted by a fit to the scale of our DFT code's r²SCAN. Only the shift depends on a structure that a learned potential relaxed."]}, "run_times": {"this_property": ["Our DFT code, r²SCAN single point, 2 runs (12 atoms): 8 s (60 k-points) and 14 s (245 k-points) on 4 vCPUs (AMD EPYC).", "Our DFT code, HSE06 single point with band energies (12 atoms, 32 k-points, bands at 2 k-points): 32 s on 16 vCPUs (AMD EPYC).", "Our DFT code, r²SCAN single point with band energies (12 atoms, 128 k-points, bands at 4 k-points): 10 s on 4 vCPUs (AMD EPYC).", "Our DFT code, r²SCAN DFPT Γ-point phonons, permittivity and Born charges with their ground state (12 atoms, 60 k-points, 60-point k-mesh for the density and further k-points of its own for the field's response): 18 s on 16 vCPUs (AMD EPYC).", "pydefect, finite-size charge corrections, 16 runs: 1 to 3 s each on 4 vCPUs (AMD EPYC), summing to 34 s.", "Its runs, timed or not, include those on the perfect crystal, and any on an element, but not those behind its hull of competing phases."]}}